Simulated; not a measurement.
{"formula": "YZr2Cu6", "space_group": "P6/mmm", "property": "orbital make-up of the electronic states", "method": {"name": "r²SCAN, with Löwdin's projections of the states", "program": "our DFT code", "known_error": "In our tests on 61 crystals, our DFT code and VASP agreed within 0.05 eV on a centre and 1 point on a share nine times in ten, but another choice of orbitals often changes a share by 10 to 60% of itself, and typically moves a centre by 0.1 eV, or by 0.3 for an early metal's d and 0.7 for a metal's p."}, "notes": ["Our DFT code projects the states on free atoms' orbitals, made orthogonal by Löwdin's method, and our own script averages over energy, so counts and shares are approximate.", "A shell's centre is the mean energy of the middle 80% of its filled states, over all its element's atoms, and its marks are the means around their 10% and 90% points. Its count includes its share of the bonds, so a formally empty shell has one too.", "Energies are from the Fermi level, and states are counted down to −12 eV, or −17 for Y 4d and Zr 4d. A shell may have gaps between its marks, so its centre is a mean and needn't be a level. Weight in a distant band can pull a mark far out, and the centre too.", "Densities of states are of both spins, and are converged to about 5%, except beside narrow peaks and in dips. Those at the Fermi level are averaged over about 0.1 eV, so beside a steep edge they take in its tail.", "The rest of the states lies in shells that aren't named, such as most elements' outer s, or in no orbital, as between the atoms. Most metals' empty p shells aren't projected on, so their neighbours' counts and shares take in part of that weight.", "The d shell of Y is wide enough to take in part of the neighbours' states, so its weight in the filled states and at the Fermi level can be too high."], "structure": {"cell": {"a": 7.355, "c": 3.07}, "sites": [["Y", "1a", 0, 0, 0], ["Zr", "2c", "1/3", "2/3", 0], ["Cu", "6k", 0.3369, 0, 0.5]], "relaxed_in": "r²SCAN", "starting_structure": "a calculated one from the Alexandria database"}, "values": {"filled_shells": {"Y 4d": {"electrons_per_atom": 2.5, "centre_eV": -2.38, "lower_mark_eV": -5.0, "upper_mark_eV": -0.3}, "Zr 4d": {"electrons_per_atom": 3.3, "centre_eV": -2.15, "lower_mark_eV": -4.8, "upper_mark_eV": -0.3}, "Cu 3d": {"electrons_per_atom": 9.7, "centre_eV": -3.27, "lower_mark_eV": -4.2, "upper_mark_eV": -2.3}}, "states_at_the_fermi_level_per_eV_per_atom": 0.66, "mean_states_per_eV_per_atom_in_ranges_from_the_fermi_level": {"−1.5 to 0 eV": 0.55, "−0.3 to 0 eV": 0.61, "0 to 0.3 eV": 0.61, "0 to 1.5 eV": 0.67}, "shares_at_the_fermi_level_percent": {"Zr 4d": 48, "Y 4d": 18, "Cu 3d": 10, "the rest": 24}, "states_at_the_fermi_level_per_eV_per_atom_of_its_element": {"Y 4d": 1.04, "Zr 4d": 1.41, "Cu 3d": 0.1}}, "ground_state": {"method": "r²SCAN", "program": "our DFT code", "energy_above_hull_meV_per_atom": 66, "magnetic_order": "none"}, "notes_on_the_results": {"notes": ["Within 1.5 eV of the Fermi level the density of states, per eV and atom and averaged over about 0.1 eV, is highest (0.93) at +0.65 eV. It stays above half of that from −0.97 to +1.48 eV. Within 1.5 eV of the Fermi level it is lowest (0.40) at −1.40 eV."]}, "run_times": {"this_property": ["Our DFT code, r²SCAN single point with density of states (9 atoms, 432 k-points, 2,541-point k-mesh for the density of states): 14 s on 16 vCPUs (AMD EPYC)."]}}